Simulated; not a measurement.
{"property": "capture of carriers at a defect's level", "host": "silicon", "formula": "Si", "space_group": "Fd-3m", "defect": "C on a site of Si next to an interstitial Co", "symbol": "C_Si–Co_i", "level": "(+1/0)", "series": ["Capture at the levels of C_Si–Co_i in silicon", "Capture at the (+1/0) level of C_Si in silicon, alone and with a neighbouring defect", "Capture at the (+1/0) level of Co_i in silicon, alone and with a neighbouring defect"], "method": "Every value is calculated by DFT, and not measured, in our plane-wave PAW DFT code. Each is under its method's name: the screened hybrid HSE06; DD-r²SCAN, which is r²SCAN with a share of 1/ε∞ = 0.089 of unscreened exact exchange; the middle-range hybrid HISS; or plain r²SCAN, whose gap is too narrow. The cell has 216 sites, on r²SCAN's lattice, with a shifted 2×2×2 k-mesh and smooth cutoffs centred on 390 eV (HSE06 and HISS) and 510 eV (DD-r²SCAN and r²SCAN). Each charge's start came from a search of many sites, shapes and spins in r²SCAN and HSE06, on an earlier build. HSE06 relaxed those starts. To find two states that a downhill path joins, one charge's structure is then given the other charge and relaxed. Each method relaxed both states at those spins, and followed each along the line through the minima, with closed shells kept unpolarised. Lower electronic states were searched for at both minima's structures, and not at the other points. The points take a looser SCF tolerance than the default, which moved a test's energy by under 0.2 meV. Where the carrier leaves its orbital on the defect, the difference of the two curves is extended as a straight line. Levels have Kumagai and Oba's correction (Phys. Rev. B 89, 195205), and count from that method's own band edges. Cross-sections follow Alkauskas, Yan and Van de Walle (Phys. Rev. B 90, 075202), on each method's anharmonic curves. All take HSE06's electron–phonon coupling with the bands within 26 meV of the edge, uncorrected for the cell's charge, and a point charge's Sommerfeld factor at HSE06's harmonic mean mass. That analysis is by our own code. There is no spin–orbit coupling, dispersion term, vibrational entropy or narrowing of the gap by vibrations.", "lab_check": {"result": "This kind missed most of the marks that were set before it was compared with measurements. Only its levels passed. The figures are HSE06's, mostly for Si, Ge and GaN, and no gate oxide or silicon nitride was checked.", "levels": "Passed in HSE06 and DD-r²SCAN, and missed in the other two. 55 of 57 were found, and missed by 0.13 eV on average (10% of the gap), and by up to 0.67. DD-r²SCAN's missed by 0.13, HISS's by 0.18 and r²SCAN's by 0.28. Differences within a host missed by 0.14 eV, which is 90% of their mean size, though those over 0.2 eV had the right sign in 93% of pairs. The only three in oxides (Ga₂O₃ and ZnO) were all about 0.4 eV too shallow (34 to 71% of their depth). HSE06's gaps of GaN and AlN are 8% too narrow, and the other hybrids' 5 to 16% too wide. Oxides' gaps may be further off.", "relaxation_energies": "Missed. 20 were too large by 0.17 eV on average (53% of the measured mean), as an offset and not a factor, and the other hybrids' were larger still. In GaN about 0.07 eV of that comes from how the measured ones are defined. Changes within a host were good to 28%, and those over 0.1 eV had the right sign in 96% of pairs. Ten phonon energies were 37% too low, largely as they leave out the ions beyond the cell.", "light": "Missed. All 16 energies were too low, by 0.45 eV on average (17%; DD-r²SCAN's missed by 12% and HISS's by 11%) and by up to 1.3 in ZnO, though changes over 0.2 eV within a host all had the right sign. Ten widths in GaN were within 11% on average, but their order was unreliable.", "cross_sections": "Missed badly. 30 of 44 got a value. The 16 that release under three times their relaxation energy were off by a median factor of 10, and by up to 10⁵. The other 14 were off by a median factor of about 6,000, and by up to 10¹⁰ or more, nearly all too low, as were all 7 at attractive centres.", "barriers": "Missed. The cross-sections' own had a value for only 11, which missed by 0.02 eV on average, or as much as their size. Of the 16 classical barriers on the curves, 8 were under 0.1 eV, and the rest were 0.12 to 2.3 eV. So a high barrier or a small cross-section here doesn't show that the real capture is slow."}, "known_error": "A random sample, of 69 levels of 25 defects, was repeated in HSE06 in a cell about twice as large, at one k-point. In gaps over 2 eV the levels moved by 0.3% of the gap on average, the relaxation energies by 1.5% of their mean and the barriers by 5% of theirs. In narrower gaps those were 1.3%, 7% and 27%, the last mostly in a few cases. Cross-sections typically moved under twofold, but at worst by over 10⁵ (in Ge). By the later, fuller set of those repeats, about one in nine distances between the minima, and one in seven Huang–Rhys factors, moved by 10% or more. Searching 26 crossings in all coordinates changed their barriers by about 20% of their mean, and lowered 5 by over 0.1 eV. In a small cell, VASP's HSE06 repeated 172 sums of the two relaxation energies to 0.3% of their mean in the wider gaps, and to 0.5% in the narrower. In one more it ended in another electronic state, and was 55% higher. A barrier that rests on an extended curve is rough. Searching 61 defects again, with three times the random moves, found a lower state at 7 of their 183 stable charges (4%).", "definitions": "Q is the mass-weighted distance along the straight line from the higher charge's minimum (x = 0) to the lower's (x = 1). A charge's relaxation energy is its energy at the other's structure above its own minimum. Its phonon energy is from the cell's curvature along Q about that minimum, and its Huang–Rhys factor counts the phonons in its relaxation. A barrier on the curves is the least classical energy at which the two states meet, with the carrier at its band's edge. Tunnelling or a crossing off the line can make a real activation energy far lower, and a repulsive centre's field adds to it. Marcus's is (released − λ)²/4λ, for the mean relaxation energy λ, where the two are within twofold. A capture is inverted if it releases more than the final charge's relaxation energy. Light's energies are vertical ones, between the level and that band's edge. They're given where they lie in the gap and both charges keep the carrier on the defect, and don't show that it glows. A width is at half height, for a Gaussian. It takes one vibration along the line for all those in the cell, and so is narrower than they would give wherever soft and stiff ones both take part. A cross-section is for direct capture by many phonons alone, into one final structure, and is the coefficient over √(3kT/m), with the density-of-states mass. It leaves out capture through excited or hydrogen-like states, other vibrations, Auger capture and light, so a real one can be far larger. The carrier is taken to be in its band, though many oxides trap holes by themselves. A host's atom between the sites, with an empty site beside it, has sometimes just swung aside by about 1 Å, with its bonds whole. A small v is a vacancy.", "notes_with_values_in_HSE06_unless_they_name_another_method": ["Some of these results are doubtful; see the notes after them."], "band_gap_eV": {"HSE06": 1.14, "DD-r²SCAN": 1.15, "HISS": 1.42, "r²SCAN": 0.77}, "level_above_valence_band_eV": {"HSE06": 0.55, "DD-r²SCAN": 0.39, "HISS": 0.94, "r²SCAN": -0.01}, "distance_between_the_minima_u½Å": {"HSE06": 2.45, "DD-r²SCAN": 2.37, "HISS": 2.42, "r²SCAN": 1.98}, "longest_move_of_an_atom_Å": {"HSE06": 0.18, "DD-r²SCAN": 0.18, "HISS": 0.18, "r²SCAN": 0.16}, "states": [{"charge": 1, "net_spin_μB": 2, "structure_in_HSE06": "One Co lies between the sites, with 9 Si at 2.39 to 2.68 Å and 1 C at 2.82 Å. One C lies on a 4-fold site of Si, with 4 Si at 2.01 to 2.03 Å. Those two atoms are 2.82 Å apart.", "relaxation_is_a_rough_one_from_an_extended_curve_in": "r²SCAN", "relaxation_energy_eV": {"HSE06": 0.3, "DD-r²SCAN": 0.27, "HISS": 0.35, "r²SCAN": 0.16}, "phonon_energy_meV": {"HSE06": 21, "DD-r²SCAN": 22, "HISS": 23, "r²SCAN": 20}, "Huang_Rhys_factor": {"HSE06": 14.0, "DD-r²SCAN": 12.0, "HISS": 15.0, "r²SCAN": 8.2}}, {"charge": 0, "net_spin_μB": 1, "structure_in_HSE06": "One Co lies between the sites, with 9 Si at 2.34 to 2.65 Å. One C lies on a 4-fold site of Si, with 4 Si at 1.98 to 1.99 Å. Those two atoms are 3.12 Å apart.", "relaxation_energy_eV": {"HSE06": 0.37, "DD-r²SCAN": 0.37, "HISS": 0.39, "r²SCAN": 0.26}, "phonon_energy_meV": {"HSE06": 25, "DD-r²SCAN": 25, "HISS": 26, "r²SCAN": 25}, "Huang_Rhys_factor": {"HSE06": 15.0, "DD-r²SCAN": 15.0, "HISS": 15.0, "r²SCAN": 10.0}}], "electron_capture": {"reaction": "C_Si–Co_i(+1) + e⁻ → C_Si–Co_i(0)", "centre": "attractive", "energy_released_eV": {"HSE06": 0.59, "DD-r²SCAN": 0.76, "HISS": 0.48, "r²SCAN": 0.79}, "barrier_rests_on_an_extended_curve_in": "DD-r²SCAN and r²SCAN", "barrier_on_the_curves_eV": {"HSE06": 0.04, "DD-r²SCAN": 0.11, "HISS": 0.01, "r²SCAN": 0.26}, "Marcus's_barrier_eV": {"HSE06": 0.05, "DD-r²SCAN": 0.15, "HISS": 0.01, "r²SCAN": 0.39}, "emitted_light_eV": {"HSE06": 0.22, "DD-r²SCAN": 0.39, "HISS": 0.09, "r²SCAN": 0.53}, "its_width_at_0_K_eV": {"DD-r²SCAN": 0.21, "r²SCAN": 0.19}, "absorbed_light_that_frees_the_carrier_eV": {"HSE06": 0.89, "DD-r²SCAN": 1.03, "HISS": 0.84}, "no_cross_section": "No usable electron–phonon coupling was obtained."}, "hole_capture": {"reaction": "C_Si–Co_i(0) + h⁺ → C_Si–Co_i(+1)", "centre": "neutral", "energy_released_eV": {"HSE06": 0.55, "DD-r²SCAN": 0.39, "HISS": 0.94, "r²SCAN": -0.01}, "barrier_rests_on_an_extended_curve_in": "HSE06, DD-r²SCAN, HISS and r²SCAN", "barrier_on_the_curves_eV": {"HSE06": 0.1, "DD-r²SCAN": 0.03, "HISS": "0.4 to 0.7, by where the extension begins", "r²SCAN": 0.06}, "Marcus's_barrier_eV": {"HSE06": 0.03, "DD-r²SCAN": 0.0, "HISS": 0.21, "r²SCAN": 0.06}, "emitted_light_eV": {"HSE06": 0.25, "DD-r²SCAN": 0.12, "HISS": 0.59}, "its_width_at_0_K_eV": {"HSE06": 0.15, "HISS": 0.19}, "absorbed_light_that_frees_the_carrier_eV": {"HSE06": 0.92, "DD-r²SCAN": 0.76, "HISS": 1.33, "r²SCAN": 0.24}, "no_cross_section": "No usable electron–phonon coupling was obtained."}, "agreement_between_methods": {"the_level_lies": {"in the gap's lower half": "HSE06 and DD-r²SCAN", "in the gap's upper half": "HISS", "outside the gap": "r²SCAN"}, "the_lower_barrier_on_the_curves_is": {"the electron's": "HSE06", "the hole's": "DD-r²SCAN and r²SCAN"}, "the_electron's_capture_is": {"inverted": "HSE06, DD-r²SCAN, HISS and r²SCAN"}, "the_hole's_capture_is": {"inverted": "HSE06, DD-r²SCAN and HISS", "not inverted": "r²SCAN"}, "range_of_λ_among_the_hybrids_as_percent_of_its_mean": 15}, "atoms_in_HSE06": {"orbital_that_takes_the_carrier": "By Löwdin's projections at x = 0.5 and one k-point, which can make like atoms differ, it has 69% on Co1 (mostly d), and 2% on the half of the atoms that is furthest from the defect.", "bonds_and_near_distances_that_change_most_Å_from_+1_to_0": ["Si7–Co1 2.674 → 2.502", "Co1–Si6 2.402 → 2.342", "Si5–Co1 2.402 → 2.343", "Si13–Si4 2.387 → 2.437", "Si12–Si3 2.387 → 2.437", "Si4–C1 2.032 → 1.991"], "columns": "atom | place at x = 0, in Å from the defect's middle | move to x = 1, in Å | moments at x = 0 and 1, in μB", "nearest_atoms": ["C1 | 0.00 0.00 1.41 | 0.00 0.00 0.14 | 0.03 -0.02", "Co1 | 0.00 0.00 -1.41 | 0.00 0.00 -0.16 | 1.75 1.10", "Si1 | 1.17 1.17 2.56 | 0.00 0.00 0.07 | 0.01 -0.01", "Si2 | -1.17 -1.17 2.56 | 0.00 0.00 0.07 | 0.01 -0.01", "Si3 | -1.20 1.20 0.28 | 0.13 -0.13 -0.03 | 0.02 0.00", "Si4 | 1.20 -1.20 0.28 | -0.13 0.13 -0.03 | 0.02 0.00", "Si5 | 1.41 1.41 -2.74 | 0.01 0.01 -0.03 | 0.03 0.01", "Si6 | -1.41 -1.41 -2.74 | -0.01 -0.01 -0.03 | 0.03 0.01", "Si7 | 0.00 0.00 -4.08 | 0.00 0.00 0.01 | 0.00 -0.02", "Si8 | 0.01 2.67 -1.28 | 0.03 -0.04 -0.01 | 0.00 -0.01", "Si9 | -2.67 -0.01 -1.28 | 0.04 -0.03 -0.01 | 0.00 -0.01", "Si10 | 2.67 0.01 -1.28 | -0.04 0.03 -0.01 | 0.00 -0.01", "Si11 | -0.01 -2.67 -1.28 | -0.03 0.04 -0.01 | 0.00 -0.01", "Si12 | -2.69 2.69 1.41 | 0.07 -0.07 -0.07 | 0.00 0.00", "Si13 | 2.69 -2.69 1.41 | -0.07 0.07 -0.07 | 0.00 0.00"]}, "curves_in_HSE06": {"columns": "x | Q in u½Å | the cell's energy in eV above its own minimum, of C_Si–Co_i(+1) | of C_Si–Co_i(0). Brackets mark a point that the curve leaves out, as one charge's electrons are changing their state there or before it, and a dash one that wasn't obtained.", "points": ["-2.74 | -6.72 | 2.608 | –", "-2.01 | -4.92 | 1.397 | –", "-1.32 | -3.24 | 0.603 | (1.212)", "-0.66 | -1.61 | 0.148 | 0.913", "0.00 | 0.00 | 0.000 | 0.372", "0.25 | 0.61 | 0.020 | 0.218", "0.50 | 1.23 | 0.080 | 0.101", "0.75 | 1.84 | 0.174 | 0.026", "1.00 | 2.45 | 0.299 | 0.000", "1.58 | 3.87 | (0.611) | 0.160", "2.11 | 5.17 | – | 0.625", "2.62 | 6.42 | – | 1.427", "3.13 | 7.66 | – | 2.641"]}, "host_crystal": {"primitive_cell_Å": ["0.0000 2.7221 -2.7221", "-2.7221 -2.7221 0.0000", "0.0000 2.7221 2.7221"], "supercell_matrix": [[-3, -6, -3], [-3, 0, 3], [-3, 0, -3]], "nearest_image_Å": 16.3, "means_over_directions_in_HSE06": {"optical_permittivity": 11.22, "static_permittivity": 11.2}, "masses_of_one_band_and_valley_in_HSE06": {"electron": {"density_of_states": 0.32, "harmonic_mean": 0.26}, "hole": {"density_of_states": 0.57, "harmonic_mean": 0.22}}}, "notes_on_the_results": {"notes_with_values_in_HSE06_unless_they_name_another_method": ["In the search for starts this pair at +1 lay above its separated parts at every Fermi level, so there it isn't bound, and would last only while they can't move.", "In r²SCAN the level lies outside the gap, so one of the two charges would give up its carrier to a band."]}, "run_times": ["HSE06 relaxation and search for lower electronic states in our DFT code, 3 runs (217 atoms): 50 to 77 s each on one H100.", "HSE06 in our DFT code: both charges' relaxations, the points of both curves, and the searches for lower electronic states (217 atoms): 563 s on one H100.", "HSE06 relaxation of the perfect supercell, and band edges in the primitive cell, in our DFT code (216 atoms): 16 s on one H200.", "DD-r²SCAN in our DFT code: both charges' relaxations, the points of both curves, and the searches for lower electronic states (217 atoms): 1,072 s on one H100.", "DD-r²SCAN relaxation of the perfect supercell, and band edges in the primitive cell, in our DFT code (216 atoms): 21 s on one H200.", "HISS in our DFT code: both charges' relaxations, the points of both curves, and the searches for lower electronic states (217 atoms): 827 s on one H100.", "HISS relaxation of the perfect supercell, and band edges in the primitive cell, in our DFT code (216 atoms): 29 s on one H200.", "r²SCAN in our DFT code: both charges' relaxations, the points of both curves, and the searches for lower electronic states (217 atoms): 5,132 s on 32 vCPUs (AMD EPYC 9755).", "r²SCAN relaxation of the perfect supercell, and band edges in the primitive cell, in our DFT code (216 atoms): 48 s on 32 vCPUs (AMD EPYC)."]}